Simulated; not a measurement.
{"material": "amorphous SiO₂/largely crystalline HfO₂ with an oxide layer of 75% Ti and 25% Eu", "family": "dipole layers between amorphous silica and largely crystalline hafnia", "design": {"dopant": "Eu", "codopant": "Ti", "share": 75}, "added_cations_1e14_per_cm2": {"Eu": 1.81, "Ti": 5.44}, "method": "Learned potentials made this structure. NEP89 quenched the two films, and PET-MAD relaxed them, and then, with every mass set to 25 u, melted the middle of the stack at 5000 K, held it at 3200 K for 4.5 ps, cooled it to 1400 K in 9 ps and then to 100 K, and relaxed it. r²SCAN in VASP at 420 eV (PAW, Γ point, dipole correction) then relaxed it for up to 12 steps, towards 0.12 eV/Å. Atoms tagged 0 stayed where the potentials put them, and those tagged 2 moved as one body. A threshold shift is the vacuum step of a blank, which is the same stack with a layer of HfO₂, less this stack's. The learned potential is poor for open 4f shells, so it melted Y in place of Eu, and only the DFT relaxation tells the two apart. There Eu is trivalent, with its 4f electrons held in the core, so their levels are left out of the gap. Our DFT code has no PAW file of Eu, Gd or Yb with 4f in the core, so VASP calculated these cells. The undoped ones are our DFT code's.", "check_against_measurements": "This method missed its check: for six elements, differences between mean shifts were 0.32 V off, where 0.25 was allowed and predicting no change gives 0.44. That supports a large change's direction, and not its size. The other quantities are unchecked. No measured shift was compared for Eu. Measured with Ti alone, in other stacks: about +0.25 V for 1 nm of its oxide (Maeng et al., Applied Physics Letters 96, 082905, 2010).", "limits": "There is no silicon channel, gate metal or fixed charge, and the layer was put at the interface by hand. The potentials have no explicit long-range electrostatics. PET-MAD's energies favour large dipoles more than r²SCAN's do, so it probably exaggerates differences between layers. The slab's free faces can set its gap. The melt's height is fixed by an assumed volume for each oxide, which the added thickness mostly repeats.", "note": "This is one small glass. Its step scatters from glass to glass by 0.6 to 1.2 V, depending on the layer, so only the mean of many is a prediction. A state's shares are of its weight inside VASP's PAW spheres, and another division would give other shares.", "zero_of_the_shifts": "The blank only adds HfO₂ to HfO₂, which should shift nothing, yet its vacuum step lies 0.26 ± 0.05 V from that of the stack with no layer, for an unknown cause. So the zero of these shifts is unsure by about that much, and those from the blank were mostly more negative than the measured ones. This layer's mean shift is negative from the blank and positive from the stack with no layer, so the calculation doesn't show which way it moves a threshold.", "threshold_shift_of_all_cells_V": {"mean": -0.197, "standard_error": 0.057, "cells": 125, "mean_from_the_stack_with_no_layer": 0.061}, "r2SCAN": {"vacuum_step_hafnia_less_silica_eV": -1.69, "slab_gap_eV": 3.119, "highest_filled_state_shares": {"O": 0.96, "Si": 0.01, "Hf": 0.01, "Ti": 0.01, "Eu": 0.03}, "lowest_empty_state_shares": {"O": 0.09, "Si": 0.0, "Hf": 0.06, "Ti": 0.84, "Eu": 0.0}, "threshold_shift_V": 0.6, "largest_force_left_eV_per_angstrom": 0.092, "dopants": {"Eu": {"effective_coordination_number": 4.73, "oxygen_bond_angstrom": 2.264, "share_of_its_oxygens_on_Si": 0.7, "share_of_its_oxygens_on_Hf": 0.2}, "Ti": {"effective_coordination_number": 4.52, "oxygen_bond_angstrom": 1.898, "share_of_its_oxygens_on_Si": 0.4, "share_of_its_oxygens_on_Hf": 0.63}}, "Si_O_Si_bridges": 40, "oxygens_on_one_Si": 16, "O_O_bonds": 0}, "structure_from_the_learned_potentials": {"cell_angstrom": [10.5, 10.5, 29.0], "elements": "O O O Si O O Si Si O O O O O O Si O O Si Si O O O Si O O Si Si Si Si O O O Si Si O O O O O O O O O Si O Si O O O O O O Si Si Si O Si O Si O Si O O Si O Si Si O O O O O O O Hf Hf O O O Hf O O O Hf O Hf Hf O O O O Hf O Hf O O Hf O Hf O Hf O O Hf O Hf O O O O O O Hf O O O O Hf Hf Hf O O O O O Hf O Hf O O O Hf Hf Hf O O Hf O Hf O O O O O O O O Ti O Ti Ti Ti O O Eu O O Ti Eu O O O O O Ti O O", "tags": "01010100010011000111100111110000001010000111001100110011100000001111001121211112211112222111111121111222212212222111221122211112121121122122112111111111111111111111111", "positions_angstrom": [[1.491, 1.993, 8.792], [1.948, 4.398, 10.031], [9.067, 2.102, 5.286], [4.114, 9.285, 12.058], [9.126, 8.83, 7.444], [3.212, 5.635, 11.959], [10.117, 4.784, 8.168], [3.852, 3.66, 6.455], [1.049, 8.034, 7.51], [4.234, 8.722, 10.491], [8.272, 7.332, 5.443], [5.706, 0.946, 8.013], [6.945, 8.085, 11.094], [0.36, 10.058, 9.093], [5.2, 6.271, 7.07], [8.322, 10.027, 5.248], [3.523, 3.583, 8.015], [0.664, 0.992, 9.794], [2.117, 5.816, 10.79], [0.7, 6.29, 11.622], [8.722, 1.704, 13.946], [2.605, 4.09, 5.543], [10.39, 8.672, 8.446], [1.756, 4.266, 13.644], [7.17, 2.179, 9.737], [7.938, 9.344, 11.122], [8.958, 0.126, 13.65], [7.467, 2.703, 13.662], [1.323, 4.971, 5.917], [8.034, 4.657, 5.64], [4.728, 7.453, 6.064], [4.507, 6.543, 8.517], [7.152, 0.854, 8.764], [3.943, 8.838, 6.36], [2.419, 7.07, 9.826], [4.949, 4.838, 6.365], [9.642, 4.543, 9.703], [9.481, 3.463, 7.464], [6.614, 1.457, 5.567], [8.233, 0.871, 7.545], [0.058, 4.29, 5.178], [7.56, 10.12, 9.751], [2.144, 1.15, 13.769], [3.724, 7.842, 9.206], [1.112, 4.947, 7.545], [1.286, 8.006, 5.898], [9.743, 1.664, 10.194], [3.706, 2.404, 10.23], [4.82, 10.1, 5.933], [6.773, 6.34, 7.331], [7.396, 3.082, 12.072], [10.118, 7.417, 9.495], [9.26, 3.594, 5.847], [5.319, 1.043, 6.423], [2.661, 3.088, 9.281], [6.009, 5.456, 12.849], [1.514, 0.094, 12.673], [9.29, 6.03, 7.528], [9.034, 8.709, 5.819], [0.013, 8.662, 5.17], [8.076, 6.075, 6.447], [2.578, 8.879, 5.509], [1.52, 6.485, 5.42], [8.101, 0.973, 5.922], [7.841, 10.292, 12.46], [3.311, 4.58, 13.213], [9.842, 7.153, 11.067], [8.79, 6.265, 11.974], [3.565, 8.89, 7.939], [4.25, 2.17, 6.027], [1.435, 0.743, 11.192], [9.439, 8.713, 11.396], [6.961, 5.332, 23.124], [3.709, 9.294, 18.221], [4.248, 5.569, 23.224], [2.264, 8.554, 19.31], [9.691, 1.21, 18.399], [9.841, 3.569, 12.169], [0.136, 0.751, 15.934], [4.365, 1.667, 23.263], [8.272, 0.218, 23.266], [2.51, 9.299, 12.534], [0.171, 5.106, 21.285], [8.736, 7.532, 19.782], [2.923, 1.229, 19.839], [7.03, 7.26, 22.437], [1.466, 3.525, 21.655], [5.327, 7.282, 23.657], [0.046, 3.45, 23.243], [10.227, 5.521, 17.4], [1.565, 7.285, 15.074], [6.576, 4.835, 18.19], [9.626, 6.096, 14.903], [10.496, 7.232, 16.312], [8.37, 1.329, 20.89], [4.108, 3.245, 12.861], [9.623, 9.04, 23.059], [2.456, 6.622, 20.112], [1.33, 5.531, 18.764], [5.411, 4.335, 16.422], [7.822, 1.731, 18.916], [8.089, 8.018, 23.83], [8.376, 6.142, 21.293], [9.239, 5.069, 22.818], [5.756, 1.916, 21.83], [1.094, 1.638, 18.982], [2.779, 2.076, 22.182], [4.959, 5.356, 21.409], [1.046, 10.087, 19.626], [2.394, 4.982, 22.661], [3.043, 10.458, 23.423], [8.548, 8.973, 21.348], [6.45, 3.838, 21.676], [5.038, 7.282, 15.899], [3.27, 9.305, 21.031], [3.414, 2.655, 15.395], [10.322, 6.729, 23.303], [4.238, 8.896, 22.893], [3.136, 6.625, 16.028], [4.486, 0.434, 18.968], [4.696, 3.617, 23.738], [5.556, 10.477, 23.384], [8.084, 3.256, 22.722], [6.356, 0.394, 19.705], [1.762, 7.376, 17.597], [6.054, 5.605, 14.931], [7.127, 3.588, 19.807], [9.45, 1.761, 22.6], [10.308, 3.645, 15.169], [0.271, 0.312, 23.211], [7.516, 5.74, 16.472], [1.326, 2.274, 15.371], [6.892, 0.076, 21.758], [10.404, 4.94, 13.397], [2.648, 5.034, 17.193], [2.942, 7.31, 23.119], [1.752, 0.18, 21.69], [3.902, 5.427, 14.507], [1.358, 6.787, 21.912], [5.863, 8.731, 21.49], [0.436, 1.782, 21.07], [1.882, 2.349, 17.312], [0.9, 8.756, 22.026], [9.482, 8.684, 17.353], [4.7, 4.267, 18.739], [1.483, 3.667, 19.572], [8.451, 9.815, 14.977], [9.188, 10.445, 16.754], [5.075, 8.397, 13.031], [6.967, 6.872, 12.48], [3.988, 3.442, 17.286], [8.851, 3.135, 10.692], [0.099, 7.133, 19.621], [7.271, 6.574, 18.944], [5.404, 2.187, 11.357], [4.561, 0.36, 12.244], [4.48, 0.034, 15.109], [8.886, 4.522, 16.183], [6.032, 9.075, 14.899], [7.558, 0.51, 17.273], [6.071, 1.937, 13.95], [7.192, 7.258, 14.213], [8.094, 3.455, 17.499], [7.667, 4.045, 14.592], [4.202, 1.484, 14.181], [4.776, 1.818, 17.671], [10.495, 10.314, 13.232]]}, "structure_after_r2SCAN": {"cell_angstrom": [10.5, 10.5, 29.0], "elements": "O O O Si O O Si Si O O O O O O Si O O Si Si O O O Si O O Si Si Si Si O O O Si Si O O O O O O O O O Si O Si O O O O O O Si Si Si O Si O Si O Si O O Si O Si Si O O O O O O O Hf Hf O O O Hf O O O Hf O Hf Hf O O O O Hf O Hf O O Hf O Hf O Hf O O Hf O Hf O O O O O O Hf O O O O Hf Hf Hf O O O O O Hf O Hf O O O Hf Hf Hf O O Hf O Hf O O O O O O O O Ti O Ti Ti Ti O O Eu O O Ti Eu O O O O O Ti O O", "tags": "01010100010011000111100111110000001010000111001100110011100000001111001121211112211112222111111121111222212212222111221122211112121121122122112111111111111111111111111", "positions_angstrom": [[1.491, 1.993, 8.792], [1.936, 4.397, 10.006], [9.067, 2.102, 5.286], [4.174, 9.224, 12.046], [9.126, 8.83, 7.444], [3.267, 5.6, 11.896], [10.117, 4.784, 8.168], [3.852, 3.66, 6.455], [1.049, 8.034, 7.51], [4.275, 8.693, 10.476], [8.272, 7.332, 5.443], [5.706, 0.946, 8.013], [6.993, 8.045, 10.989], [0.358, 10.057, 9.077], [5.2, 6.271, 7.07], [8.322, 10.027, 5.248], [3.523, 3.583, 8.015], [0.691, 0.973, 9.783], [2.142, 5.809, 10.76], [0.736, 6.274, 11.606], [8.806, 1.644, 13.901], [2.605, 4.09, 5.543], [10.39, 8.672, 8.446], [1.837, 4.177, 13.556], [7.227, 2.211, 9.678], [7.966, 9.311, 11.083], [9.043, 0.074, 13.573], [7.543, 2.636, 13.621], [1.323, 4.971, 5.917], [8.034, 4.657, 5.64], [4.728, 7.453, 6.064], [4.507, 6.543, 8.517], [7.152, 0.854, 8.764], [3.943, 8.838, 6.36], [2.422, 7.079, 9.816], [4.949, 4.838, 6.365], [9.658, 4.563, 9.707], [9.481, 3.463, 7.464], [6.614, 1.457, 5.567], [8.233, 0.871, 7.545], [0.058, 4.29, 5.178], [7.54, 10.139, 9.759], [2.219, 1.115, 13.674], [3.729, 7.84, 9.194], [1.112, 4.947, 7.545], [1.286, 8.006, 5.898], [9.778, 1.626, 10.232], [3.676, 2.388, 10.223], [4.82, 10.1, 5.933], [6.773, 6.34, 7.331], [7.471, 3.035, 12.042], [10.138, 7.409, 9.485], [9.26, 3.594, 5.847], [5.319, 1.043, 6.423], [2.651, 3.088, 9.269], [6.047, 5.401, 12.784], [1.594, 0.038, 12.607], [9.29, 6.03, 7.528], [9.034, 8.709, 5.819], [0.013, 8.662, 5.17], [8.076, 6.075, 6.447], [2.578, 8.879, 5.509], [1.52, 6.485, 5.42], [8.101, 0.973, 5.922], [7.881, 10.259, 12.421], [3.385, 4.528, 13.137], [9.861, 7.123, 11.051], [8.817, 6.24, 11.952], [3.565, 8.89, 7.939], [4.25, 2.17, 6.027], [1.526, 0.673, 11.127], [9.465, 8.688, 11.377], [7.098, 5.222, 22.903], [3.818, 9.19, 18.018], [4.386, 5.46, 23.002], [2.375, 8.453, 19.11], [9.78, 1.141, 18.229], [9.915, 3.564, 12.154], [0.264, 0.689, 15.802], [4.502, 1.557, 23.042], [8.41, 0.108, 23.044], [2.571, 9.226, 12.516], [0.311, 4.993, 21.069], [8.866, 7.451, 19.563], [3.02, 1.129, 19.633], [7.167, 7.15, 22.216], [1.604, 3.416, 21.433], [5.464, 7.172, 23.435], [0.183, 3.34, 23.022], [10.292, 5.491, 17.285], [1.597, 7.083, 14.895], [6.636, 4.767, 18.05], [9.637, 6.049, 14.804], [10.561, 7.165, 16.169], [8.492, 1.229, 20.673], [4.218, 3.212, 12.802], [9.76, 8.93, 22.838], [2.581, 6.522, 19.897], [1.415, 5.438, 18.602], [5.51, 4.224, 16.296], [7.902, 1.638, 18.722], [8.226, 7.908, 23.609], [8.513, 6.032, 21.071], [9.376, 4.959, 22.596], [5.893, 1.806, 21.609], [1.202, 1.539, 18.791], [2.916, 1.966, 21.96], [5.096, 5.247, 21.188], [1.171, 9.991, 19.401], [2.532, 4.872, 22.439], [3.18, 10.349, 23.202], [8.685, 8.863, 21.127], [6.588, 3.728, 21.454], [5.104, 7.189, 15.841], [3.412, 9.223, 20.802], [3.486, 2.628, 15.274], [10.459, 6.619, 23.082], [4.375, 8.786, 22.672], [3.192, 6.563, 15.907], [4.583, 0.312, 18.8], [4.833, 3.507, 23.517], [5.694, 10.367, 23.162], [8.221, 3.147, 22.501], [6.46, 0.289, 19.51], [1.819, 7.318, 17.418], [6.113, 5.541, 14.846], [7.198, 3.473, 19.598], [9.587, 1.651, 22.379], [10.394, 3.618, 15.079], [0.408, 0.202, 22.989], [7.565, 5.689, 16.378], [1.412, 2.254, 15.228], [7.03, -0.033, 21.536], [10.504, 4.934, 13.341], [2.723, 4.973, 17.052], [3.079, 7.2, 22.898], [1.889, 0.07, 21.469], [3.974, 5.373, 14.424], [1.495, 6.677, 21.69], [6.0, 8.621, 21.269], [0.573, 1.673, 20.86], [1.973, 2.297, 17.147], [1.037, 8.646, 21.805], [9.573, 8.592, 17.289], [4.771, 4.209, 18.596], [1.58, 3.564, 19.368], [8.602, 9.712, 14.886], [9.33, 10.368, 16.644], [5.174, 8.342, 12.986], [6.958, 6.862, 12.421], [4.056, 3.349, 17.155], [8.899, 3.128, 10.688], [0.242, 7.06, 19.5], [7.357, 6.499, 18.799], [5.461, 2.128, 11.264], [4.601, 0.301, 12.224], [4.481, -0.044, 15.038], [8.945, 4.473, 16.067], [6.146, 9.05, 14.947], [7.649, 0.41, 17.097], [6.163, 1.845, 13.924], [7.238, 7.198, 14.159], [8.166, 3.377, 17.354], [7.721, 3.989, 14.523], [4.283, 1.421, 14.099], [4.874, 1.717, 17.535], [10.57, 10.272, 13.134]]}, "run_times": ["melt and quench of 2 cells with the learned potential PET-MAD, 64 runs (167 atoms): 2,162 to 5,588 s each on 4 vCPUs (AMD EPYC, Intel Xeon).", "r²SCAN relaxation in VASP, 128 runs (167 atoms): 905 to 18,581 s each on 16 vCPUs (AMD EPYC, Intel Xeon).", "HSE06 single point in VASP, 4 runs (167 atoms): 1,545 to 2,309 s each on 16 vCPUs (AMD EPYC)."]}